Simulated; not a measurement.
{"formula": "Hg2ZnTe3", "space_group": "Cc", "property": "point defect", "of": {"defect": "N on Te's site", "site": ["Te", "4a", 0.1163, 0.4261, 0.3588]}, "method": {"name": "r²SCAN+rVV10 supercell at one k-point, searched from several starting structures in PBEsol, corrected for its size, and set against HSE06's band edges", "program": "VASP 6.6.1, with our DFT code for the band edges and the permittivity, and pydefect 0.10.1 for the correction", "known_error": "Twenty-four acceptors' levels were 0.26 eV from measured ones on average, and mostly too deep; formation energies were 0.5 eV off for Schottky and Frenkel pairs, nearly all in halides, and a like calculation of neutral oxygen vacancies was 0.8 eV off."}, "notes": ["N₂ is taken as no richer than at 1000 K and 1 bar, and all else is at 0 K.", "Only the nearest neighbours are listed, so longer bonds may be left out.", "The remaining notes are on the crystal's structure and ground state.", "With spin–orbit coupling a gap in r²SCAN+rVV10 is usually too narrow, so it needn't be nearer the real one than the gap without."], "caution": "Some of these results are doubtful; see the notes after them.", "values": {"host_band_gap_eV": 0.66, "stable_charges": [0, -1], "transition_levels": [{"charges": "0/-1", "above_valence_band_eV": 0.01, "below_conduction_band_eV": 0.65, "kind": "shallow acceptor"}], "formation_energy_with_fermi_level_at_valence_band_top_eV": {"+1": 4.49, "0": 3.73, "-1": 3.74}, "formation_energy_with_fermi_level_in_mid_gap_eV": 3.41, "growth_for_these_energies": {"favours_the_defect": "most", "chemical_potentials_from_elements_at_0_K_eV": {"N": -1.03, "Te": -0.32}, "in_equilibrium_with": ["elemental Hg", "N₂ gas at 1000 K and 1 bar", "solid HgTe from the Materials Project"]}}, "structure": {"cell": {"a": 7.79, "b": 13.539, "c": 7.785, "beta": 109.25}, "sites": [["Hg", "4a", 0, 0.0847, 0], ["Hg", "4a", 0.0037, 0.2551, 0.4996], ["Zn", "4a", 0.0009, 0.42, 0.9984], ["Te", "4a", 0.1163, 0.4261, 0.3588], ["Te", "4a", 0.1212, 0.2603, 0.8824], ["Te", "4a", 0.1428, 0.0846, 0.3833]], "relaxed_in": "r²SCAN+rVV10", "starting_structure": "a calculated one from the Alexandria database"}, "ground_state": {"method": "r²SCAN+rVV10", "program": "our DFT code", "energy_above_hull_meV_per_atom": 5, "magnetic_order": "none"}, "notes_on_the_results": {"notes": ["Charges from +1 to −1 were calculated, in a supercell of 48 atoms whose images lie 11.9 Å apart. There, at one mean-value k-point, away from Γ, VASP relaxed twelve defect structures with PBEsol, and then, with r²SCAN+rVV10, the best at each charge that the defect held. A relaxation stops, often at its first step in the second functional, once it is predicted to gain under 4 meV more in the first or 8 meV in the second, and that gain is counted. One that runs out of steps may have up to 50 meV left. The size correction (after Kumagai and Oba) uses a static permittivity of 16.3 to 16.6 by axis, from our DFT code's perturbation theory with r²SCAN. That functional gives this crystal a direct gap of only 0.23 eV, so the permittivity is a rough one, from a coarse k-mesh that avoids the points of high symmetry. Of three sites it is on the one that is lowest at a charge of −1, by 0.17 and 0.24 eV in PBEsol. Its other charges were started only there, and on another site its levels may differ.", "Aligned by the mean electrostatic potential, HSE06's valence-band top lies 0.21 eV below r²SCAN+rVV10's, and its conduction-band bottom 0.24 eV above r²SCAN+rVV10's, whose gap is 0.21 eV with the supercell's settings. Spin–orbit coupling is left out, and may narrow that gap by up to a few tenths of an eV. Unless it is said below, a deep level stays put while those edges move, so its depth changes by that edge's shift.", "The level (0/−1) is shallow: no deeper state of its hole was found by a search that began in PBEsol, and a hydrogen-like model with a calculated band mass of 0.29 free-electron masses binds it by roughly 0.014 eV. No positive state was found to be stable in the gap (though the crossing (+1/−1) lies only 0.37 eV inside the valence band).", "At a charge of −1, it has 2 Zn at 1.96 Å and 2 Hg at 2.24 to 2.26 Å, where Te had 2 Zn at 2.65 Å and 2 Hg at 2.82 Å.", "At a charge of +1 it or the atoms near it can rearrange, but the best such structure that was found misses being stable by 0.76 eV where it comes nearest: it has 2 Zn at 2.00 to 2.03 Å, 1 Te at 2.14 Å and 1 Hg at 2.34 Å, where Te had 2 Zn at 2.65 Å and 2 Hg at 2.82 Å (of which 1 Hg is now 4.63 Å away), and lies 1.2 Å off the site, and one Te atom has moved 0.9 Å towards the defect's site.", "These energies put the crystal 5 meV per atom above its competing phases of other formulas, which is within the functional's error, so it is taken as level with them, which narrows the chemical potentials' range or fixes them.", "The remaining notes are on the crystal's structure and ground state.", "In r²SCAN+rVV10, a gap as narrow as this crystal's is often half the real one, or less."]}, "run_times": {"this_property": ["Our DFT code, r²SCAN single point, 2 runs (12 atoms): 32 s (3×3×3 k-mesh) and 72 s (108 k-points) on 4 vCPUs (Intel Xeon).", "Our DFT code, r²SCAN single point with band energies, 4 runs (12 atoms): from 21 s (60 k-points, bands at 4 k-points) to 75 s (4×4×4 k-mesh, bands at 94 k-points) on 4 vCPUs, summing to 2.6 min.", "Our DFT code, HSE06 single point (12 atoms, 36 k-points): 1.7 min on 16 vCPUs (AMD EPYC).", "Our DFT code, HSE06 single point with band energies (12 atoms, 36 k-points, bands at 5 k-points): 4.6 min on 16 vCPUs (Intel Xeon).", "Our DFT code, r²SCAN DFPT permittivity and Born charges with their ground state (12 atoms, 3×3×3 k-mesh): 14 min on 4 vCPUs (AMD EPYC 9R45).", "Our DFT code, r²SCAN DFPT Γ-point phonons with their ground state (12 atoms, 3×3×3 k-mesh): 3.7 min on one H100 GPU.", "pydefect, finite-size charge corrections, 11 runs: 2 to 4 s each on 4 vCPUs, summing to 32 s.", "Its runs, timed or not, include those on the perfect crystal, and any on an element, but not those behind its hull of competing phases."]}}